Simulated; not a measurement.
{"formula": "TmAcWO6", "space_group": "P312", "property": "point defect", "of": {"defect": "Zr on Tm's site"}, "method": {"name": "HSE06 supercell at one k-point, with the atoms held where r²SCAN left them after a search in PBEsol, and corrected for its size", "program": "VASP 6.6.1, with our DFT code for the band gap and the permittivities, and pydefect 0.10.1 for the correction", "known_error": "Twenty donors' levels were 0.13 eV from measured ones on average, but the eight deeper than 0.1 eV were 0.3 off and the worst 1.2."}, "notes": ["Charges from +1 to −1 were calculated, in a supercell of 54 atoms whose images lie 9.5 Å apart. There, at one mean-value k-point, away from Γ, VASP relaxed eleven defect structures with PBEsol, and then, with r²SCAN, the best at each charge that the defect held. A relaxation stops, often at its first step in the second functional, once it is predicted to gain under 4 meV more in the first or 8 meV in the second, and that gain is counted. One that runs out of steps may have up to 50 meV left. The size correction (after Kumagai and Oba) uses a static permittivity of 22 to 23 by axis.", "The remaining notes are on the crystal's structure and ground state.", "Tm is calculated as trivalent, with its 4f electrons held in the core, so their moment and levels are left out. Its PAW file is pslibrary's, regenerated with an added f projector that was set by agreement with VASP.", "Tm's empty 4f level may really lie below the conduction band, and narrow the gap.", "The gap in r²SCAN is usually too narrow, unless a real 4f level lies inside it.", "With spin–orbit coupling a gap in r²SCAN is usually too narrow, so it needn't be nearer the real one than the gap without.", "The ground state's values with spin–orbit coupling are our DFT code's without it, plus the changes that VASP finds in r²SCAN, since our DFT code can't add it with our PAW files that hold 4f electrons in the core."], "caution": "Some of these results are doubtful; see the notes after them.", "values": {"stable_charges": null, "transition_levels": null}, "structure": {"cell": {"a": 5.498, "c": 5.224}, "sites": [["Tm", "1a", 0, 0, 0], ["Ac", "1d", "1/3", "2/3", 0.5], ["W", "1e", "2/3", "1/3", 0], ["O", "6l", 0.3692, 0.0546, 0.7906]], "relaxed_in": "r²SCAN", "starting_structure": "a calculated one from the Alexandria database"}, "ground_state": {"method": "r²SCAN", "program": "our DFT code", "energy_above_hull_meV_per_atom": 65, "magnetic_order_without_4f_moments": "none"}, "notes_on_the_results": {"notes": ["VASP then ran HSE06 on three of the defect's structures and on the perfect cell, with the atoms held. Those are the states that were stable in r²SCAN or might become so, with any other spin that lay lowest in PBEsol but that neither of the two could hold, and the hybrid hasn't tested any other charge. The valence-band top is the perfect cell's highest level, moved by r²SCAN's step from its k-point to the true top, and the gap of 4.7 eV is HSE06's by our DFT code. These values leave out spin–orbit coupling, which narrows the ground state's gap by 0.13 eV. The 4f electrons of Tm are held in the core, so any band edge, level or trapping that they would bring is left out.", "Its levels in HSE06 aren't settled, since not every run finished soundly.", "Counting from the valence-band top, the study from r²SCAN's energies, in the same gap, has (+1/0) at 3.61 eV. That study's energy at a charge of 0 isn't plain r²SCAN's, whose self-interaction tends to spread a carrier. The trapped electron's energy is taken from its orbital, as calculated in the same structure without that carrier.", "These further numbers aren't settled. By HSE06's own states, at +1 and 0, (+1/0) lies 0.77 eV below the conduction-band bottom.", "The remaining notes are on the crystal's structure and ground state.", "The ground state's band edges weren't searched for again with spin–orbit coupling, so its gap with that may be too wide."]}, "run_times": {"this_property": ["Our DFT code, r²SCAN single point (9 atoms, 81 k-points): 8 s on 4 vCPUs (Intel Xeon).", "Our DFT code, HSE06 single point with band energies (9 atoms, 4×4×4 k-mesh, bands at 1 k-point): 1.9 min on 16 vCPUs (Intel Xeon).", "Our DFT code, r²SCAN single point with band energies (9 atoms, 150 k-points, bands at 4 k-points): 15 s on 4 vCPUs (Intel Xeon).", "Our DFT code, r²SCAN DFPT Γ-point phonons, permittivity and Born charges with their ground state (9 atoms, 81 k-points, 160-point k-mesh for the field's response in a reduced basis, 432-point k-mesh for the sum of the electric susceptibility): 3.6 min on 16 vCPUs (Intel Xeon).", "pydefect, finite-size charge corrections, 16 runs: 1 to 3 s each on 4 vCPUs, summing to 43 s.", "Its runs, timed or not, include those on the perfect crystal, and the semilocal search for the defect's structures."]}}